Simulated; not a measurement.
{"what": "Modifying a surface, as before an etch: added N, on bare Ir(100)", "coverage": "16 N atoms in the cell, which is 13.6 per nm², or 1 for each (1×1) cell of the unreconstructed face", "series": "The coverage changes, through 1, 4, 8, 12 and 16 in the cell.", "method": "Plane-wave PAW DFT in our DFT code, with a smooth cutoff centred on 570 eV, a Γ-centred 3×3 mesh, a dipole correction, and Gaussian smearing of 0.2 eV, extrapolated to zero. Slabs and gases were relaxed in r²SCAN+rVV10. RPBE and rev-vdW-DF2 are single points on the r²SCAN+rVV10 structures and lattice, and of those only rev-vdW-DF2 has dispersion. The cell keeps the untreated lattice, so a modified layer can be strained. Energies have no zero-point, thermal or spin–orbit terms, and none is a barrier. Each slab's energy had a search for lower electronic states, spin-polarised ones included. Each gas is the lowest of a few shapes, in each functional's own lowest spin, which needn't be the measured ground state.", "starting_surface": "Ir₈₀, over 117.6 Å². The slab was cut from the bulk crystal, with 5 atomic layers. The lowest 2 are held at the bulk's places. It lacks any reconstruction that needs a larger cell or another number of atoms, which the real clean face can have.", "search": "Basin hopping with short anneals, on the learned potentials PET-MAD-XS and PET-MAD-S (1.6), which have no spin, tried 36,022 structures, with the added atoms on the surface, in its bonds and beneath it. From the lowest, 200 more were tried on another learned potential. In at least one round the lowest there didn't count, as part of its layer had come off or stood too high. The lowest structures on like materials, at a lower coverage (repeated at other sites) and with other added elements were also tried here, first on a learned potential. The surface's own atoms could move, but none was added or lost. A structure didn't count if a molecule had come off, if two like added atoms had bonded, if one lay among the held atoms, or if it stood over 6 Å above the starting top. DFT calculated 19 of them and relaxed 8, with PET-MAD-S choosing the optimiser's steps. DFT ranked them without spin, apart from the few that had a search for lower states, and then tried 14 of the others again with spin. The lowest in this cell needn't be the real surface's form, nor one that it can reach.", "known_errors": "This kind's check against measurements passed for structures, and missed for energies and levels. In r²SCAN+rVV10, 25 bond lengths of adatoms on metals, Si and Ge were off by a mean 1.3% (0.03 Å), and the commonest site was right in all 30 layers, though for I on Ni(100) the lowest structure was a rebuilt one, and not the measured overlayer. It overbound H, O, Cl and I on metals by a mean 12% of the bond to the free atom (0.41 eV in 14 cases, against a mark of 8%), and by 28% in the four with a halogen. On those 14, rev-vdW-DF2 erred by 12% and RPBE by 5%. They take the lowest calculated coverage, which can be below the measured one. In r²SCAN+rVV10, eight changes of a work function, ionisation energy or electron affinity were off by a mean 38% (0.51 eV, against a mark of 25%), and 11 of 12 measured signs were right. The largest error was 87% (2.6 eV), for O on diamond, where the search found a rebuilt layer that the real surface needn't have. Against nine measured enthalpies of reactions among main-group gases, the bare electronic energies were off by a mean 2% (0.16 eV) in r²SCAN+rVV10, 8% in RPBE, 5% in rev-vdW-DF2 and 2% in HSE06. Against four of tungsten's fluorides, which also lack spin–orbit coupling, r²SCAN+rVV10 overbound by a mean 7% (0.9 eV). Removal energies haven't been checked against measurements, and aren't etch rates. They can jump by several eV between coverages, with how well the hole heals. Of about 1,600 whose remaining atoms another calculation also reached, a fifth were over 10% lower with the rest in its lowest known form. RPBE's removal energies can be far below the others'. In one test each on Si, TiN and HfO₂, relaxing the slabs in RPBE at its own volume raised them by 1, 5 and 19% (up to 0.65 eV), which closed under a fifth of that difference. A second search, twice as hard and from another seed, ended over 0.05 eV a cell above or below the first in 3 of 78 plain overlayers, and in 33 of 76 rebuilt layers. Those 33 differed by a median 3% of the mean reaction energy (0.04 eV), and four by over 10%. On the same structures and one k-point, VASP differed from our DFT code by a mean 0.7% in both 173 reaction energies (0.01 eV) and 100 removal energies (0.03 eV). Lower structures can still have been missed. A rebuilt layer's shift of levels depends on the structure that its search ended in, which all the methods share. In 76 such layers a second search moved it by a mean 22% (0.24 eV) in r²SCAN+rVV10, and by up to 2 eV, with a change of sign. It moved 78 plain overlayers' shifts by a mean 4%, and seven of those by 0.05 to 0.5 eV.", "lowest_structure_in_r²SCAN+rVV10": "Back bonds broken in the cell: 40. Added atoms that lie beneath a neighbour: 4. Atoms other than H, N, O, S and halogens that lie over 1.2 Å from the starting places that they best match: 12 Ir (up to 1.8 Å). With so many moved, another matching of the atoms could give far fewer broken and new bonds. New bonds among the surface's own atoms: 12 Ir–Ir.", "reaction_energies_eV (negative is downhill)": [{"reaction": "1/2 N₂(g) → N(surface)", "mean_from_the_starting_surface": {"r²SCAN+rVV10": 0.28, "RPBE": 0.83, "rev-vdW-DF2": 0.37}, "methods_on_its_sign": "they agree", "mean_from_12_to_16_in_the_cell": {"r²SCAN+rVV10": 1.07, "RPBE": 1.71, "rev-vdW-DF2": 1.12}}, {"reaction": "N(g) → N(surface)", "mean_from_the_starting_surface": {"r²SCAN+rVV10": -4.51, "RPBE": -4.23, "rev-vdW-DF2": -4.79}, "methods_on_its_sign": "they agree"}, {"reaction": "NH₃(g) → N(surface) + 3/2 H₂(g)", "mean_from_the_starting_surface": {"r²SCAN+rVV10": 1.28, "RPBE": 1.63, "rev-vdW-DF2": 1.21}, "methods_on_its_sign": "they agree"}], "taking_off_an_atom": {"about": "The energy to take one atom of the surface into the gas, alone or with ligands from within 5 Å. PET-MAD-S ranked up to 12 unlike atoms that have enough within that reach, mostly with only their own and the nearest others, and DFT relaxed what the easiest of those left behind. That had no further search, so each value is an upper bound on its reaction's energy in this cell. A lone atom was taken from a modified site. Bonds and moves are net changes, since a like atom can drop into the hole. Only these products were tried.", "from_this_surface": [{"leaves_as": "Ir(g)", "its_unpaired_electrons_in_r²SCAN+rVV10": 3, "energy_eV": {"r²SCAN+rVV10": 8.95, "RPBE": 7.18, "rev-vdW-DF2": 8.94}, "methods_on_the_sign": "they agree", "bonds_cut": {"Ir–N": 2, "Ir–Ir": 6}, "net_bonds_gained_by_the_rest": {"Ir–N": 1}, "atoms_tried": 4, "largest_move_of_the_rest_Å": 1.88}], "from_the_starting_surface": [{"leaves_as": "Ir(g)", "its_unpaired_electrons_in_r²SCAN+rVV10": 3, "energy_eV": {"r²SCAN+rVV10": 8.32, "RPBE": 7.08, "rev-vdW-DF2": 8.44}, "methods_on_the_sign": "they agree", "bonds_cut": {"Ir–Ir": 8}, "atoms_tried": 1, "largest_move_of_the_rest_Å": 0.06}]}, "the_modified_layer": {"about": "All in r²SCAN+rVV10, as means over each group. For the surface's own atoms, two numbers are the values before and after the modification. Bonds are judged by distance. A back bond joins two of the starting surface's atoms, other than H and terminal groups, and counts as broken once it's 25% longer or another atom has gone into it. ICOHP (more negative for a stronger covalent bond, and not a bond energy) and the bond order ICOBI come from our DFT code's own, still provisional projection, and compare only between bonds of the same elements. Bader's charges are left out where their basins are in doubt. Löwdin's depend on the projection, and show only trends.", "added_atoms": [{"atoms": "12 N, bonded to 3 Ir", "height_over_those_Å": 0.74, "Bader_charge_e": -0.8, "Löwdin_charge_e": -0.65, "N–Ir": {"length_Å": 1.95, "range_Å": [1.9, 1.98], "ICOHP_eV": -5.01, "ICOBI": 0.69}}, {"atoms": "4 N, bonded to 4 Ir, with at least one of those over 0.6 Å above it", "height_over_those_Å": 0.06, "Bader_charge_e": -0.87, "Löwdin_charge_e": -0.67, "N–Ir": {"length_Å": 1.977, "ICOHP_eV": -4.42, "ICOBI": 0.56}}], "lowest_and_highest_added_atom_over_the_starting_top_Å": [-0.94, 1.86], "mean_distance_to_the_nearest_like_added_atom_Å": {"N": 2.71}, "the_surface's_atoms": [{"atoms": "4 Ir, bonded to 1 N of the added atoms", "rise_Å": -0.09, "Bader_charge_e": [0.08, 0.25], "change_of_Löwdin_charge_e": 0.12, "back_bonds_an_atom": {"before": 12.0, "kept": 9.0, "broken": 3.0}, "kept_back_bonds": {"to": "Ir", "length_Å": [2.703, 2.677], "ICOHP_eV": [-1.41, -1.57], "ICOBI": [0.226, 0.247]}}, {"atoms": "16 Ir, bonded to 2 N of the added atoms", "rise_Å": 0.38, "Bader_charge_e": [-0.03, 0.51], "change_of_Löwdin_charge_e": 0.42, "back_bonds_an_atom": {"before": 9.0, "kept": 6.5, "broken": 2.5, "new": {"Ir": 1.0}}, "kept_back_bonds": {"to": "Ir", "length_Å": [2.677, 2.761], "ICOHP_eV": [-1.56, -1.28], "ICOBI": [0.278, 0.229]}}, {"atoms": "4 Ir, bonded to 4 N of the added atoms", "rise_Å": 1.04, "Bader_charge_e": [-0.06, 1.06], "change_of_Löwdin_charge_e": 0.88, "back_bonds_an_atom": {"before": 8.0, "kept": 5.0, "broken": 3.0, "new": {"Ir": 1.0}}, "kept_back_bonds": {"to": "Ir", "length_Å": [2.68, 2.91], "ICOHP_eV": [-1.63, -0.58], "ICOBI": [0.301, 0.138]}}], "broken_back_bonds_in_the_cell": 40}, "levels_eV": {"work_function_before_and_after": {"r²SCAN+rVV10": [5.73, 5.61], "RPBE": [5.4, 5.29], "rev-vdW-DF2": [5.8, 5.71]}, "its_change": {"r²SCAN+rVV10": -0.13, "RPBE": -0.11, "rev-vdW-DF2": -0.1}}, "other_structures": {"others_that_r²SCAN+rVV10_relaxed_to_within_0.01_to_0.2_eV_a_cell": 2}, "structure": {"about": "Relaxed in r²SCAN+rVV10, in Cartesian Å, and without its 32 deepest atoms.", "cell": [[10.844, 0.0, 0.0], [0.0, 10.844, 0.0], [0.0, 0.0, 27.0]], "added": ["N 7.18 2.71 11.45", "N 7.18 5.42 11.45", "N 7.18 8.13 11.45", "N 7.18 10.84 11.45", "N 10.38 1.36 10.78", "N 10.38 4.07 10.78", "N 10.38 6.78 10.78", "N 10.38 9.49 10.78", "N 2.80 1.36 10.63", "N 2.80 4.07 10.63", "N 2.80 6.78 10.63", "N 2.80 9.49 10.63", "N 9.16 10.84 8.65", "N 9.16 2.71 8.65", "N 9.16 5.42 8.65", "N 9.16 8.13 8.65"], "others": ["Ir 8.94 10.84 10.62", "Ir 8.94 2.71 10.62", "Ir 8.94 5.42 10.62", "Ir 8.94 8.13 10.62", "Ir 6.43 4.07 10.25", "Ir 6.43 6.78 10.25", "Ir 6.43 9.49 10.25", "Ir 6.43 1.36 10.25", "Ir 4.08 5.42 10.06", "Ir 4.08 8.13 10.06", "Ir 4.08 0.00 10.06", "Ir 4.08 2.71 10.06", "Ir 1.11 1.36 9.71", "Ir 1.11 4.07 9.71", "Ir 1.11 6.78 9.71", "Ir 1.11 9.49 9.71", "Ir 7.86 9.49 8.03", "Ir 7.86 1.36 8.03", "Ir 7.86 4.07 8.03", "Ir 7.86 6.78 8.03", "Ir 5.48 5.42 7.79", "Ir 5.48 0.00 7.79", "Ir 5.48 2.71 7.79", "Ir 5.48 8.13 7.79", "Ir 2.69 5.42 7.79", "Ir 2.69 8.13 7.79", "Ir 2.69 10.84 7.79", "Ir 2.69 2.71 7.79", "Ir 0.04 8.13 7.68", "Ir 0.04 10.84 7.68", "Ir 0.04 2.71 7.68", "Ir 0.04 5.42 7.68", "Ir 4.08 4.07 5.88", "Ir 4.08 6.78 5.88", "Ir 4.08 9.49 5.88", "Ir 4.08 1.36 5.88", "Ir 9.48 4.07 5.84", "Ir 9.48 6.78 5.84", "Ir 9.48 9.49 5.84", "Ir 9.48 1.36 5.84", "Ir 1.38 4.07 5.83", "Ir 1.38 6.78 5.83", "Ir 1.38 9.49 5.83", "Ir 1.38 1.36 5.83", "Ir 6.75 4.07 5.76", "Ir 6.75 6.78 5.76", "Ir 6.75 9.49 5.76", "Ir 6.75 1.36 5.76"]}, "run_times": ["r²SCAN+rVV10 relaxation of the starting surface in our DFT code, with other functionals' single points (80 atoms): 6,289 s on 16 vCPUs (Intel Xeon).", "r²SCAN+rVV10 relaxations of a gas in our DFT code, with other functionals' single points, 5 runs (1 to 4 atoms): 29 to 1,211 s each on 8 vCPUs (AMD EPYC, Intel Xeon).", "r²SCAN+rVV10 relaxations with the treatment undone, in our DFT code (80 atoms): 71 s on 32 vCPUs (AMD EPYC).", "r²SCAN+rVV10 relaxations of the surfaces that products leave behind, in our DFT code, with other functionals' single points, 2 runs (79 to 95 atoms): 1,375 to 2,252 s each on 32 vCPUs (AMD EPYC, Intel Xeon).", "basin hopping on the learned potentials PET-MAD-XS and PET-MAD-S (1.6), 2 runs (96 atoms): 2,086 to 2,971 s each on 16 vCPUs (AMD EPYC, Intel Xeon).", "random changes to structures, with no calculation: 11 s on 4 vCPUs (AMD EPYC).", "relaxations with a learned potential, and not DFT, 4 runs (96 atoms): 1 to 20 s each on one shared H100.", "r²SCAN+rVV10 relaxations of a coverage's candidates in our DFT code, with other functionals' single points, 2 runs (96 atoms): 4,995 to 10,169 s each on 32 vCPUs (AMD EPYC, Intel Xeon)."]}